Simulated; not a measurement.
{"formula": "C24H38N2O4", "space_group": "P-1", "property": "relaxed structure and formation energy", "method": {"name": "r²SCAN+rVV10", "program": "dft", "known_error": "On molecular and organic crystals with hydrogen in our tests, none with a Hubbard U, it put 14 formation energies 0.1 eV per atom below their measured enthalpies, and made volumes 5% too small, on average. Its competing phases and elements may have used any of our builds. Put on one zero, their energies agreed within 0.13 meV per atom in nine of ten, but about one magnetic run in fifty ended in another state."}, "notes": ["The hull is built from a list of measured and predicted phases of these elements, in the same method. Most of those were relaxed by a learned potential and then loosely by DFT, which in a few left the potential's cell as it was.", "The formation energy leaves out zero-point energy, which matters with so much hydrogen, and in our tests those of compounds rich in N–H bonds lay 0.06 to 0.19 eV per atom below their measured enthalpies.", "The cohesive energy is relative to free atoms, and not to free molecules.", "An organic compound can lie far above the hull and still keep, since its bonds change only over high barriers.", "The groups are judged by their atoms' distances, and leave out bonds to metals.", "A label such as C1 counts that element's sites, in the structure's order.", "The formation energy is relative to graphite, H₂ molecules, O₂ molecules and N₂ molecules.", "Our list of phases has no other structure of this formula, so none was compared.", "In a crystal of molecules, the gap in r²SCAN+rVV10 was typically 35 to 45% narrower than by G₀W₀ in our tests."], "values": {"formation_energy_eV_per_atom": -0.26, "energy_above_hull_meV_per_atom": 86, "cohesive_energy_eV_per_atom": 4.6, "band_gap_eV": 3.18, "gap_is_direct": true, "least_direct_gap_eV": 3.18, "density_g_per_cm3": 1.24, "volume_Å3_per_atom": 8.24, "magnetic_order": "none", "covalent_groups_of_non_metals_per_formula_unit": {"C12H6O4": 1, "C6H16N": 2}, "dimensions_of_bonding": 0, "is_polar": false, "nearest_neighbours_Å": {"H–N": 1.04, "C–H": 1.08, "C–O": 1.26, "C–C": 1.37}, "neighbours": {"C1 and C6": "3 C at 1.38 to 1.51 Å", "C2, C3 and C8": "1 H at 1.08 Å and 2 C at 1.37 to 1.41 Å (C–C–C 121°)", "C4, C5, C7 and C11": "3 H at 1.09 Å and 1 C at 1.52 Å", "C9 and C12": "1 H at 1.09 Å, 1 N at 1.50 Å and 2 C at 1.52 Å", "C10": "2 O at 1.26 Å (125° apart) and 1 C at 1.51 Å", "H1, H2, H3, H4, H5, H6, H7, H8, H9, H10, H11, H12, H13, H14, H15, H17 and H19": "1 C at 1.08 to 1.09 Å", "H16 and H18": "1 N at 1.04 to 1.07 Å, facing 1 O at 1.65 to 1.71 Å (N–H···O 170 to 171°)", "O1 and O2": "1 C at 1.26 Å", "N": "2 H at 1.04 and 1.07 Å (108° apart) and 2 C at 1.50 Å (C–N–C 118°)"}, "lowest_mixture_of_other_formulas": [{"formula": "CH4", "space_group": "I-43m", "share_of_atoms": 0.441, "formation_energy_eV_per_atom": -0.258, "structure_is_from": "the Materials Project"}, {"formula": "C", "share_of_atoms": 0.265}, {"formula": "NH3·H2O", "space_group": "Pbca", "share_of_atoms": 0.206, "formation_energy_eV_per_atom": -0.675}, {"formula": "H2O", "space_group": "R-3", "share_of_atoms": 0.088, "formation_energy_eV_per_atom": -1.067, "structure_is_from": "the Materials Project"}], "energy_above_that_mixture_meV_per_atom": 86}, "structure": {"cell": {"a": 7.524, "b": 8.455, "c": 9.784, "alpha": 68.99, "beta": 85.61, "gamma": 74.7}, "sites": [["C", "2i", 0.0239, 0.0616, 0.4341], ["C", "2i", 0.0892, 0.879, 0.6919], ["C", "2i", 0.1836, 0.1197, 0.4344], ["C", "2i", 0.1733, 0.4463, 0.6883], ["C", "2i", 0.1654, 0.2969, 0.9612], ["C", "2i", 0.2417, 0.9405, 0.6904], ["C", "2i", 0.2306, 0.7836, 0.252], ["C", "2i", 0.2877, 0.0633, 0.5598], ["C", "2i", 0.2679, 0.3989, 0.8345], ["C", "2i", 0.3605, 0.8781, 0.8259], ["C", "2i", 0.3999, 0.4683, 0.3006], ["C", "2i", 0.4161, 0.6493, 0.2837], ["H", "2i", 0.0545, 0.7854, 0.7925], ["H", "2i", 0.0294, 0.5149, 0.6928], ["H", "2i", 0.0246, 0.3745, 0.9631], ["H", "2i", 0.1397, 0.75, 0.3445], ["H", "2i", 0.1764, 0.3287, 0.6646], ["H", "2i", 0.158, 0.1749, 0.9493], ["H", "2i", 0.1656, 0.7865, 0.1547], ["H", "2i", 0.2235, 0.2081, 0.3328], ["H", "2i", 0.235, 0.5335, 0.5979], ["H", "2i", 0.2354, 0.2623, 0.0655], ["H", "2i", 0.2473, 0.9137, 0.234], ["H", "2i", 0.2801, 0.5168, 0.8514], ["H", "2i", 0.3003, 0.4308, 0.3853], ["H", "2i", 0.3512, 0.4694, 0.1977], ["H", "2i", 0.4096, 0.108, 0.5613], ["H", "2i", 0.455, 0.1633, 0.8456], ["H", "2i", 0.478, 0.6464, 0.3825], ["H", "2i", 0.4722, 0.7276, 0.0625], ["H", "2i", 0.4698, 0.6316, 0.6683], ["O", "2i", 0.3431, 0.7408, 0.9282], ["O", "2i", 0.4713, 0.9658, 0.8281], ["N", "2i", 0.4606, 0.2874, 0.84]], "relaxed_in": "r²SCAN+rVV10", "before_relaxation": {"source": "a measured one from the Crystallography Open Database", "space_group": "P-1", "cell": {"a": 7.872, "b": 8.56, "c": 10.133, "alpha": 67.75, "beta": 88.18, "gamma": 75.39}, "sites": [["C", "2i", 0.0243, 0.0559, 0.4347], ["C", "2i", 0.0884, 0.8906, 0.6902], ["C", "2i", 0.179, 0.1076, 0.4336], ["C", "2i", 0.1893, 0.4439, 0.6908], ["C", "2i", 0.1937, 0.3026, 0.956], ["C", "2i", 0.2351, 0.9459, 0.6873], ["C", "2i", 0.2413, 0.7854, 0.2438], ["C", "2i", 0.2806, 0.0563, 0.5568], ["C", "2i", 0.2876, 0.4, 0.8305], ["C", "2i", 0.3511, 0.8907, 0.8214], ["C", "2i", 0.3893, 0.4751, 0.2835], ["C", "2i", 0.4133, 0.6475, 0.2746], ["H", "2i", 0.06, 0.8153, 0.7766], ["H", "2i", 0.0726, 0.5147, 0.6883], ["H", "2i", 0.0769, 0.3732, 0.9534], ["H", "2i", 0.1643, 0.7477, 0.3179], ["H", "2i", 0.1827, 0.338, 0.6816], ["H", "2i", 0.1875, 0.1948, 0.95], ["H", "2i", 0.1875, 0.8039, 0.1535], ["H", "2i", 0.2134, 0.1781, 0.3477], ["H", "2i", 0.2501, 0.5069, 0.6133], ["H", "2i", 0.2575, 0.278, 0.0438], ["H", "2i", 0.2622, 0.8926, 0.2402], ["H", "2i", 0.2955, 0.5086, 0.8384], ["H", "2i", 0.3122, 0.4361, 0.3572], ["H", "2i", 0.3389, 0.4887, 0.1935], ["H", "2i", 0.3814, 0.0951, 0.5541], ["H", "2i", 0.462, 0.185, 0.845], ["H", "2i", 0.4674, 0.6311, 0.3663], ["H", "2i", 0.472, 0.735, 0.077], ["H", "2i", 0.4986, 0.6096, 0.6945], ["O", "2i", 0.3382, 0.7576, 0.9246], ["O", "2i", 0.4555, 0.98, 0.8183], ["N", "2i", 0.4688, 0.2867, 0.8404]]}}, "measured": ["Measured at 298 K: a = 7.872 Å, b = 8.560 Å, c = 10.133 Å, α = 67.75°, β = 88.18° and γ = 75.39° (Ng, Acta Crystallographica E, 2003; COD 2202539). The relaxed volume is 8.1% smaller. In the measured cell, the relaxed fractional coordinates put every atom but H within 0.24 Å of its measured place, and every H within 0.42 Å. A measured place of H is often rough, above all where it was found with X-rays, which hardly see H and put it too near the atom that it is bonded to."], "notes_on_the_results": {"notes": ["DFT reaches this structure both by itself and after a learned potential has taken the relaxation's first steps. No distortion of lower symmetry was looked for, except any that an order of spins or orbitals brings, so the crystal may be unstable against one.", "Its volume ends 8% smaller than in the measured structure from which it began. The calculation leaves out thermal and zero-point expansion.", "The strongest bonds, judged by their lengths, form separate C₆H₁₆N and C₁₂H₆O₄ groups, and the shortest contact between those is H–O at 1.65 Å. Between atoms other than H it is O–N at 2.71 Å.", "No moments survive from a start with parallel spins.", "The band gap is direct, at Γ."]}, "run_times": {"relaxation_and_ground_state": ["The learned potential PET-MAD, first guess at the structure, which DFT may not use (68 atoms): 34 s on 4 vCPUs (AMD EPYC).", "r²SCAN+rVV10 single point, 2 runs (68 atoms, 18 k-points, spin-polarised): 7 to 8 s each on 16 vCPUs (AMD EPYC).", "r²SCAN+rVV10 relaxation, 5 runs (68 atoms): from 9 s (18 k-points, 2 steps) to 38 s (12 k-points, 10 steps) on 16 vCPUs, summing to 2.0 min.", "r²SCAN+rVV10 single point with band energies, 2 runs (68 atoms, 18 k-points): 6 s (bands at 29 k-points) and 19 s (bands at 93 k-points) on 16 vCPUs.", "Together these used 44 vCPU-minutes."]}}